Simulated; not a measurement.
{"formula": "SrIr3B2", "space_group": "P6/mmm", "property": "electric field gradients and quadrupole couplings", "method": {"name": "r²SCAN", "program": "dft", "known_error": "These runs use's own PAW data, which differ from the ground state's."}, "notes": ["The gradients are for atoms at rest. Vzz is the tensor's principal value of largest size. A coupling is the size of eQVzz/h, for the isotope's tabulated quadrupole moment Q (Stone, IAEA, INDC(NDS)-0833, 2021).", "Spin–orbit coupling is left out, which can move the gradients at and beside Ir. In our tests it moved some heavy elements' by next to nothing, and Bi's in Bi₂Se₃ by over half."], "caution": "Some of these results are doubtful; see the notes after them.", "structure": {"cell": {"a": 5.686, "c": 2.934}, "sites": [["Sr", "1a", 0, 0, 0], ["Ir", "3g", 0.5, 0, 0.5], ["B", "2c", "1/3", "2/3", 0]], "relaxed_in": "r²SCAN", "starting_structure": "a calculated one, made by putting other elements into a structure from the Materials Project or the Crystallography Open Database and relaxing it with the learned potential PET-OMat"}, "values": {"sites": {"Sr": {"Vzz_1e21_V_per_m2": 16.5, "asymmetry": 0.0, "isotope": "87Sr", "quadrupole_coupling_size_MHz": 121, "highest_NQR_line_MHz": 20.2}, "Ir": {"Vzz_1e21_V_per_m2": 8.26, "asymmetry": 0.34, "Vzz_axis": "at right angles to c", "isotope": "191Ir", "quadrupole_coupling_size_MHz": 163, "highest_NQR_line_MHz": 83.0}, "B": {"Vzz_1e21_V_per_m2": 0.23, "asymmetry": 0.0, "isotope": "11B", "quadrupole_coupling_size_MHz": 0.23, "highest_NQR_line_MHz": 0.115}}}, "ground_state": {"method": "r²SCAN", "program": "dft", "energy_above_hull_meV_per_atom": 34, "magnetic_order": "none"}, "notes_on_the_results": {"notes": ["By Löwdin's projections in the DFT code, Ir's d orbitals hold 7.88 electrons, and dxy + dx²−y² − (dxz + dyz)/2 − dz² is −0.48, with z along the axis of Vzz. These counts move charge from anions to cations, so they compare only between sites with like neighbours, and to about 0.03 electron. A positive imbalance makes Vzz more positive, but uneven p orbitals, which aren't counted, often outweigh it.", "The gradient at Ir is less sure than the known error says.", "At Sr and B, a coarser mesh of k-points may change the gradient by up to a quarter, or by 0.04 × 10²¹ V/m² where it is small."]}, "run_times": {"this_property": ["r²SCAN single point with electric field gradients (6 atoms, 6,300 k-points): 1.9 min on 4 vCPUs (Intel Xeon).", "r²SCAN single point with electric field gradients on a coarser k-mesh as a check (6 atoms, 2,662 k-points): 12 s on 4 vCPUs (Intel Xeon).", "r²SCAN single point (6 atoms, 1,377 k-points): 10 s on 4 vCPUs (AMD EPYC).", "Together these used 9.2 vCPU-minutes."]}}